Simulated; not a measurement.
{"formula": "Mg2Ir5B2As", "space_group": "P4/mbm", "property": "relaxed structure and formation energy", "method": {"name": "r²SCAN", "program": "our DFT code", "known_error": "On alloys and other crystals with few anions or none in our tests, it missed measured formation enthalpies by 0.05 eV per atom and volumes by 1.5% on average. Its competing phases and elements may have used one too. Put on one zero, their energies agreed within 0.13 meV per atom in nine of ten, but about one magnetic run in fifty ended in another state."}, "notes": ["A learned potential took the relaxation's first steps, and DFT finished it. No distortion of lower symmetry was looked for, except any that an order of spins or orbitals brings, so the crystal may be unstable against one.", "The values with spin–orbit coupling rest on a further run, with no atom moved. All the others leave it out. In our tests on six compounds, our DFT code and VASP differed by 0.01 eV per atom on average in the coupling's effect on the formation energy.", "The hull is built from a list of measured and predicted phases of these elements, in the same method. Most of those were relaxed by a learned potential and then loosely by DFT, which in a few left the potential's cell as it was.", "In our tests the cohesive energies of 22 transition metals missed by 0.4 eV per atom on average, and a compound carries its elements' errors in proportion.", "The states at the Fermi level are averaged over about 0.1 eV.", "A label such as Ir1 counts that element's sites, in the structure's order.", "Our list of phases has no other structure of this formula, so none was compared."], "values": {"formation_energy_eV_per_atom": -0.462, "energy_above_hull_meV_per_atom": 22, "cohesive_energy_eV_per_atom": 5.89, "band_gap_eV": 0.0, "states_at_fermi_level_per_eV_per_atom": 0.27, "unenhanced_sommerfeld_coefficient_mJ_per_K2_per_mol_of_atoms": 0.63, "density_g_per_cm3": 14.05, "volume_Å3_per_atom": 13.07, "magnetic_order": "none", "formation_energy_with_spin_orbit_eV_per_atom": -0.436, "band_gap_with_spin_orbit_eV": 0.0, "states_at_fermi_level_with_spin_orbit_per_eV_per_atom": 0.26, "dimensions_of_bonding": 3, "is_polar": false, "nearest_neighbours_Å": {"Ir–B": 2.16, "Ir–As": 2.6, "Mg–B": 2.66}, "neighbours": {"Mg": "3 B (1 at 2.66 and 2 at 2.86 Å), 10 Ir (2 at 2.75, 4 at 2.82 and 4 at 2.95 Å) and 2 Mg at 2.96 Å", "Ir1": "4 B at 2.23 Å, 4 Mg at 2.75 Å and 6 Ir (4 at 2.76 and 2 at 2.96 Å)", "Ir2": "2 B at 2.16 Å (86° apart), 2 As at 2.60 Å, 6 Ir at 2.76 to 3.02 Å and 4 Mg (2 at 2.82 and 2 at 2.95 Å)", "B": "6 Ir (4 at 2.16 and 2 at 2.23 Å) and 3 Mg (1 at 2.66 and 2 at 2.86 Å)", "As": "8 Ir at 2.60 Å and 2 As at 2.96 Å"}, "lowest_mixture_of_other_formulas": [{"formula": "Mg6Ir11B6", "space_group": "Pmmm", "share_of_atoms": 0.767, "formation_energy_eV_per_atom": -0.522, "structure_is_by_analogy": true}, {"formula": "IrAs2", "space_group": "P2_1/c", "share_of_atoms": 0.15, "formation_energy_eV_per_atom": -0.555, "structure_is_from": "the Materials Project"}, {"formula": "Ir", "share_of_atoms": 0.083}], "energy_above_that_mixture_meV_per_atom": 22}, "structure": {"cell": {"a": 9.393, "c": 2.963}, "sites": [["Mg", "4g", 0.1747, 0.6747, 0], ["Ir", "2c", 0, 0.5, 0.5], ["Ir", "8j", 0.0734, 0.215, 0.5], ["B", "4g", 0.3748, 0.8748, 0], ["As", "2a", 0, 0, 0]], "relaxed_in": "r²SCAN", "before_relaxation": {"source": "a calculated one from the Materials Project", "space_group": "P4/mbm", "cell": {"a": 9.488, "c": 2.989}, "sites": [["Mg", "4g", 0.1753, 0.6753, 0], ["Ir", "2c", 0, 0.5, 0.5], ["Ir", "8j", 0.0726, 0.2162, 0.5], ["B", "4g", 0.3757, 0.8757, 0], ["As", "2a", 0, 0, 0]]}}, "notes_on_the_results": {"notes": ["The formation energy is relative to hcp Mg, fcc Ir, α-rhombohedral B and black As (not its usual form).", "The relaxed crystal is itself among the listed phases, one from the Materials Project, and the Materials Project or the COD lists a sample in its space group.", "No lower state came from starting with parallel spins.", "Its electrons could fill whole bands, but these overlap the next by at least 1.09 eV."]}, "run_times": {"relaxation_and_ground_state": ["Our DFT code, r²SCAN single point, 4 runs (20 atoms): from 13 s (32 k-points, spin-polarised) to 27 s (126 k-points, spin-polarised, light settings) on 4 vCPUs (AMD EPYC), summing to 82 s.", "Our DFT code, r²SCAN single point (20 atoms, 352 k-points): 13 s on 16 vCPUs (AMD EPYC).", "Our DFT code, r²SCAN relaxation, 2 runs (20 atoms, 4 steps): 12 s (144 k-points) and 16 s (352 k-points) on 16 vCPUs (AMD EPYC).", "Our DFT code, r²SCAN single point with band energies (20 atoms, 162 k-points, bands at 114 k-points): 19 s on 16 vCPUs (AMD EPYC).", "Our DFT code, r²SCAN single point with density of states (20 atoms, 90 k-points, 720-point k-mesh for the density of states): 21 s on 16 vCPUs (Intel Xeon).", "Our DFT code, r²SCAN+SOC single point with density of states (20 atoms, 90 k-points, 720-point k-mesh for the density of states): 57 s on 16 vCPUs (AMD EPYC).", "Together these used 42 vCPU-minutes."]}}